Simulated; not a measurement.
{"formula": "C26H18Br2Cl2CuN4O6S2", "space_group": "P-1", "property": "relaxed structure and formation energy", "method": {"name": "r²SCAN+rVV10", "program": "dft", "known_error": "On molecular and organic crystals with hydrogen in our tests, none with a Hubbard U, it put 14 formation energies 0.1 eV per atom below their measured enthalpies, and made volumes 5% too small, on average. Its competing phases and elements may have used any of our builds. Put on one zero, their energies agreed within 0.13 meV per atom in nine of ten, but about one magnetic run in fifty ended in another state."}, "notes": ["The hull is built from a list of measured and predicted phases of these elements, in the same method. Most of those were relaxed by a learned potential and then loosely by DFT, which in a few left the potential's cell as it was.", "In our tests the cohesive energies of 22 transition metals missed by 0.4 eV per atom on average, and a compound carries its elements' errors in proportion.", "The formation energy leaves out zero-point energy, which matters with so much hydrogen, and in our tests those of compounds rich in N–H bonds lay 0.06 to 0.19 eV per atom below their measured enthalpies.", "The cohesive energy is relative to free atoms, and not to free molecules.", "An organic compound can lie far above the hull and still keep, since its bonds change only over high barriers.", "The groups are judged by their atoms' distances, and leave out bonds to metals.", "A label such as N1 counts that element's sites, in the structure's order.", "Our list of phases has no other structure of this formula, so none was compared.", "r²SCAN binds monovalent Cu in oxides too weakly against divalent Cu and the metal, by about 0.1 eV for each Cu atom in our test against measurement. So it makes Cu₂O unstable against CuO and Cu, though the real one is stable.", "Without a U, the gap in r²SCAN+rVV10 of a compound with moments on an open d shell can be several times too narrow.", "r²SCAN+rVV10 can choose the wrong magnetic order, or give one to a crystal that really has none."], "caution": "Some of these results are doubtful; see the notes after them.", "values": {"formation_energy_eV_per_atom": -0.128, "energy_above_hull_meV_per_atom": 362, "cohesive_energy_eV_per_atom": 4.96, "band_gap_eV": 1.47, "gap_is_direct": false, "least_direct_gap_eV": 1.51, "density_g_per_cm3": 2.05, "volume_Å3_per_atom": 11.16, "magnetic_order": "ferromagnetic", "kind_of_order_is_decided_in_this_method": false, "net_moment_μB_per_formula_unit": 1.0, "covalent_groups_of_non_metals_per_formula_unit": {"C13H9BrClN2O3S": 2}, "dimensions_of_bonding": 0, "is_polar": false, "nearest_neighbours_Å": {"N–H": 1.03, "H–C": 1.08, "C–O": 1.29, "N–C": 1.3, "C–C": 1.37, "O–S": 1.43, "C–Cl": 1.73, "C–Br": 1.9, "Cu–O": 1.92}, "neighbours": {"N1": "1 C at 1.30 Å, 1 N at 1.42 Å (C–N–N 115°) and 1 Cu at 1.95 Å", "N2": "1 H at 1.03 Å, 1 N at 1.42 Å and 1 S at 1.71 Å (N–N–S 113°)", "H1, H2, H3, H4, H6, H7, H8 and H9": "1 C at 1.08 to 1.09 Å", "H5": "1 N at 1.03 Å, facing 1 O at 1.93 Å (N–H···O 129°)", "Cu": "2 O at 1.92 Å and 2 N at 1.95 Å [CuO₂N₂ square]", "C1, C2, C3, C4, C7, C10 and C13": "1 H at 1.08 Å and 2 C at 1.37 to 1.41 Å (C–C–C 119 to 121°)", "C5": "1 O at 1.29 Å and 2 C at 1.42 and 1.43 Å", "C6": "2 C at 1.38 and 1.42 Å (123° apart) and 1 Br at 1.90 Å", "C8": "2 C at 1.39 Å (121° apart) and 1 S at 1.75 Å", "C9": "3 C (1 at 1.41, 1 at 1.42 and 1 at 1.43 Å)", "C11": "1 H at 1.09 Å, 1 N at 1.30 Å and 1 C at 1.42 Å (N–C–C 125°)", "C12": "2 C at 1.37 and 1.40 Å (121° apart) and 1 Cl at 1.73 Å", "O1": "1 C at 1.29 Å and 1 Cu at 1.92 Å (C–O–Cu 129°)", "O2 and O3": "1 S at 1.43 to 1.44 Å", "S": "2 O at 1.43 and 1.44 Å (121° apart), 1 N at 1.71 Å and 1 C at 1.75 Å", "Br": "1 C at 1.90 Å", "Cl": "1 C at 1.73 Å"}, "lowest_mixture_of_other_formulas": [{"formula": "C", "share_of_atoms": 0.385}, {"formula": "NH4Br", "space_group": "P-43m", "share_of_atoms": 0.197, "formation_energy_eV_per_atom": -0.6, "structure_is_from": "the Materials Project"}, {"formula": "NH4Cl", "space_group": "P-43m", "share_of_atoms": 0.197, "formation_energy_eV_per_atom": -0.706, "structure_is_from": "the Materials Project"}, {"formula": "CO2", "space_group": "Pa-3", "share_of_atoms": 0.123, "formation_energy_eV_per_atom": -1.384, "structure_is_from": "the Materials Project"}, {"formula": "CuS2", "space_group": "Pnnm", "share_of_atoms": 0.049, "formation_energy_eV_per_atom": -0.214, "structure_is_from": "the Materials Project"}, {"formula": "H2O", "space_group": "R-3", "share_of_atoms": 0.049, "formation_energy_eV_per_atom": -1.067, "structure_is_from": "the Materials Project"}], "energy_above_that_mixture_meV_per_atom": 362}, "structure": {"cell": {"a": 7.886, "b": 8.114, "c": 11.703, "alpha": 95.5, "beta": 90.03, "gamma": 113.87}, "sites": [["N", "2i", 0.2381, 0.2049, 0.9897], ["N", "2i", 0.2884, 0.2695, 0.8812], ["H", "2i", 0.0754, 0.4052, 0.3567], ["H", "2i", 0.087, 0.5565, 0.1822], ["H", "2i", 0.1388, 0.6074, 0.9833], ["H", "2i", 0.1495, 0.912, 0.6338], ["H", "2i", 0.1656, 0.2335, 0.8346], ["H", "2i", 0.362, 0.919, 0.974], ["H", "2i", 0.3678, 0.1015, 0.495], ["H", "2i", 0.3927, 0.5406, 0.762], ["H", "2i", 0.4926, 0.3935, 0.0525], ["Cu", "1a", 0, 0, 0], ["C", "2i", 0.0142, 0.5813, 0.8142], ["C", "2i", 0.0199, 0.6668, 0.7157], ["C", "2i", 0.1384, 0.6723, 0.9066], ["C", "2i", 0.1463, 0.8439, 0.7095], ["C", "2i", 0.2109, 0.0645, 0.2155], ["C", "2i", 0.2233, 0.0247, 0.3299], ["C", "2i", 0.266, 0.8496, 0.9019], ["C", "2i", 0.2683, 0.9337, 0.8032], ["C", "2i", 0.3554, 0.2264, 0.1842], ["C", "2i", 0.3643, 0.134, 0.4077], ["C", "2i", 0.3659, 0.2806, 0.0713], ["C", "2i", 0.4969, 0.7085, 0.6267], ["C", "2i", 0.4996, 0.3376, 0.264], ["O", "2i", 0.0749, 0.9574, 0.1461], ["O", "2i", 0.4178, 0.223, 0.6928], ["O", "2i", 0.4236, 0.7915, 0.1258], ["S", "2i", 0.4101, 0.1656, 0.8054], ["Br", "2i", 0.0316, 0.8144, 0.3769], ["Cl", "2i", 0.3194, 0.5722, 0.5287]], "relaxed_in": "r²SCAN+rVV10", "before_relaxation": {"source": "a measured one from the Crystallography Open Database", "space_group": "P-1", "cell": {"a": 8.069, "b": 8.276, "c": 11.739, "alpha": 95.95, "beta": 90.13, "gamma": 115.16}, "sites": [["N", "2i", 0.2409, 0.2006, 0.9893], ["N", "2i", 0.2925, 0.2652, 0.8798], ["H", "2i", 0.0673, 0.3987, 0.3481], ["H", "2i", 0.077, 0.5388, 0.1856], ["H", "2i", 0.1342, 0.6123, 0.9695], ["H", "2i", 0.1453, 0.8996, 0.6434], ["H", "2i", 0.191, 0.233, 0.837], ["H", "2i", 0.35, 0.9098, 0.9628], ["H", "2i", 0.365, 0.1062, 0.4823], ["H", "2i", 0.4042, 0.5571, 0.757], ["H", "2i", 0.4762, 0.3781, 0.0539], ["Cu", "1a", 0, 0, 0], ["C", "2i", 0.0119, 0.5811, 0.8113], ["C", "2i", 0.0167, 0.665, 0.7152], ["C", "2i", 0.1366, 0.6713, 0.9039], ["C", "2i", 0.1428, 0.8416, 0.7096], ["C", "2i", 0.2101, 0.0676, 0.2148], ["C", "2i", 0.2216, 0.0278, 0.3286], ["C", "2i", 0.2643, 0.8474, 0.9], ["C", "2i", 0.2655, 0.9315, 0.8032], ["C", "2i", 0.3549, 0.2261, 0.1842], ["C", "2i", 0.3626, 0.1364, 0.4066], ["C", "2i", 0.3675, 0.2789, 0.0706], ["C", "2i", 0.4982, 0.7085, 0.627], ["C", "2i", 0.4998, 0.3369, 0.2645], ["O", "2i", 0.0713, 0.9601, 0.1454], ["O", "2i", 0.4175, 0.2167, 0.694], ["O", "2i", 0.4287, 0.7946, 0.1248], ["S", "2i", 0.4082, 0.1621, 0.8063], ["Br", "2i", 0.0301, 0.8198, 0.3744], ["Cl", "2i", 0.3193, 0.5714, 0.5282]]}}, "measured": ["Measured at 100 K: a = 8.069 Å, b = 8.276 Å, c = 11.739 Å, α = 95.95°, β = 90.13° and γ = 115.16° (Yusnita et al., Acta Crystallographica E, 2008; COD 2219031). The relaxed volume is 3.4% smaller. In the measured cell, the relaxed fractional coordinates put every atom but H within 0.07 Å of its measured place, and every H within 0.21 Å. A measured place of H is often rough, above all where it was found with X-rays, which hardly see H and put it too near the atom that it is bonded to."], "notes_on_the_results": {"notes": ["DFT reaches this structure both by itself and after a learned potential has taken the relaxation's first steps. No distortion of lower symmetry was looked for, except any that an order of spins or orbitals brings, so the crystal may be unstable against one.", "Another state ties with parallel spins, which are shown by convention.", "The strongest bonds, judged by their lengths, form separate CuC₂₆O₆N₄H₁₈S₂Br₂Cl₂ groups, and the shortest contact between those is H–H at 2.09 Å. Between atoms other than H it is C–O at 3.06 Å.", "The formation energy is relative to N₂ molecules, H₂ molecules, fcc Cu, graphite, O₂ molecules, orthorhombic S₈, solid Br₂ and Cl₂ molecules.", "The magnetic order is undecided, since the lowest states are too close to rank with confidence. The spins lie 7.9 Å or more apart and hardly couple, so they would be paramagnetic at all but the lowest temperatures.", "The gap depends on the order: in r²SCAN+rVV10 and on the same k-points, another state, with opposed spins and no net moment, has a gap that is 0.08 eV wider.", "The band gap runs from the top of the valence bands at the zone-boundary point k = (0.5, 0, −0.5) in the majority spin to the bottom of the conduction bands at the zone-boundary point k = (0, 0, 0.5) in the other. The least direct gap within one spin lies at a point near k = (−0.37, 0.33, 0.08). Here k is in the reciprocal axes of the conventional cell."]}, "run_times": {"relaxation_and_ground_state": ["The learned potential PET-MAD, first guess at the structure, which DFT may not use (61 atoms): 42 s on 4 vCPUs (AMD EPYC).", "r²SCAN+rVV10 single point, 17 runs: from 6 s (61 atoms, 18 k-points, light settings) to 44 s (122 atoms, 9 k-points, spin-polarised, light settings) on 16 vCPUs, summing to 5.7 min.", "r²SCAN+rVV10 relaxation, 6 runs (spin-polarised): from 20 s (61 atoms, 18 k-points, 2 steps) to 1.7 min (122 atoms, 40 k-points, 2 steps) on 16 vCPUs (AMD EPYC), summing to 6.5 min.", "r²SCAN+rVV10 single point with band energies, 2 runs (61 atoms, 80 k-points, spin-polarised): 88 s (bands at 47 k-points) and 91 s (bands at 66 k-points) on 16 vCPUs (AMD EPYC).", "Together these used 4.1 vCPU-hours."]}}